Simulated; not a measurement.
{"formula": "Cs2NiWS4", "space_group": "Fddd", "property": "Bader charges", "method": {"name": "r²SCAN+rVV10, with Bader's analysis of the density", "program": "our DFT code", "known_error": "In our tests on over 100 crystals, our DFT code's and VASP's mean charges of an element differed by 0.01 e in the median, and by about 0.3 e at most, in perchlorates, where our DFT code's match a calculation with all the electrons."}, "notes": ["A Bader charge is not an oxidation state: in a salt it's usually smaller, and in an alloy it also counts how the atoms share the space.", "Our own script averages the atoms' charges, and gives any maximum of the density on a bond between two like atoms of a non-metal or metalloid to those atoms.", "The values leave out spin–orbit coupling."], "caution": "The crystal's structure or ground state is in some doubt; see the notes after the results.", "values": {"mean_charges_e": {"Cs": 0.82, "Ni": 0.36, "W": 1.62, "S": -0.91}, "mean_basin_volumes_Å3": {"Cs": 37.1, "Ni": 13.0, "W": 15.4, "S": 31.2}}, "structure": {"origin_choice": 2, "cell": {"a": 5.351, "b": 14.077, "c": 24.135}, "sites": [["Cs", "16g", 0.125, 0.125, 0.3011], ["Ni", "8a", 0.125, 0.125, 0.125], ["W", "8b", 0.125, 0.125, 0.625], ["S", "32h", 0.1239, 0.2835, 0.8233]], "relaxed_in": "r²SCAN+rVV10", "starting_structure": "a calculated one from the Alexandria database"}, "ground_state": {"method": "r²SCAN+rVV10", "program": "our DFT code", "energy_above_hull_meV_per_atom": 0, "magnetic_order": "none"}, "notes_on_the_results": {"notes": ["The remaining notes are on the crystal's structure and ground state.", "At its size, the gap in r²SCAN+rVV10 is typically 20 to 40% too narrow, by our tests, and can be under half the real one."]}, "run_times": {"this_property": ["Our DFT code, r²SCAN+rVV10 single point with Bader charges (16 atoms, 80 k-points): 67 s on 4 vCPUs (Intel Xeon)."]}}